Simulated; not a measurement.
{"formula": "CuSbS2", "space_group": "Pnma", "property": "point defect", "of": {"defect": "Te on Sb's site"}, "method": {"name": "DD-RSH-CAM supercell at one k-point, with the atoms held where r²SCAN+rVV10 left them after a search in PBEsol, and corrected for its size", "program": "VASP 6.6.1, with our DFT code for the band gap and the permittivities, our DFT code for the step to the valence-band top, and pydefect 0.10.1 for the correction", "known_error": "Seventeen donors' levels were 0.19 eV from measured ones on average, but the six deeper than 0.1 eV were 0.4 off and the worst 1.7. Any check of this hybrid's levels against measurement, here or in the notes, used r²SCAN's step from the supercell's highest filled level to the valence-band top. None was repeated with the hybrid's own step, which is used here. That step is calculated in our DFT code, and is taken to be the same in VASP."}, "notes": ["Charges from +1 to −1 were calculated, in a supercell of 64 atoms whose images lie 9.7 Å apart. There, at one mean-value k-point, away from Γ, VASP relaxed nine defect structures with PBEsol, and then, with r²SCAN+rVV10, the best at each charge that the defect held. A relaxation stops, often at its first step in the second functional, once it is predicted to gain under 4 meV more in the first or 8 meV in the second, and that gain is counted. One that runs out of steps may have up to 50 meV left. The size correction (after Kumagai and Oba) uses a static permittivity of 15 to 38 by axis.", "Only the nearest neighbours are listed, so longer bonds may be left out.", "The remaining notes are on the crystal's structure and ground state.", "r²SCAN+rVV10 puts Cu's and Ag's filled d levels too high, so such a compound's gap is typically 0.6 to 1.1 eV too narrow, and can close."], "caution": "The crystal's structure or ground state is in some doubt; see the notes after the results.", "values": {"host_band_gap_eV": 1.78, "stable_charges": [1, -1], "further_charges_may_be_stable": true, "transition_levels": [{"charges": "+1/-1", "above_valence_band_eV": 0.96, "below_conduction_band_eV": 0.83}]}, "structure": {"cell": {"a": 6.045, "b": 3.772, "c": 14.41}, "sites": [["Cu", "4c", 0.2458, 0.25, 0.1736], ["Sb", "4c", 0.2738, 0.25, 0.9364], ["S", "4c", 0.1216, 0.25, 0.3224], ["S", "4c", 0.378, 0.25, 0.5986]], "relaxed_in": "r²SCAN+rVV10", "starting_structure": "a measured one from the Crystallography Open Database"}, "ground_state": {"method": "r²SCAN+rVV10", "program": "our DFT code", "energy_above_hull_meV_per_atom": 2, "magnetic_order": "none"}, "notes_on_the_results": {"notes": ["VASP then ran DD-RSH-CAM on four of the defect's structures and on the perfect cell, with the atoms held. Those are the states that were stable in r²SCAN or might become so, and the hybrid hasn't tested any other charge. The valence-band top is the perfect cell's highest level, moved by DD-RSH-CAM's own step from its k-point to the true top, and the gap of 1.8 eV is DD-RSH-CAM's by our DFT code. These values leave out spin–orbit coupling, which hardly changes the ground state's gap. The step from the perfect cell's highest filled level to the valence-band top is 0.07 eV, by two DD-RSH-CAM runs in our DFT code on r²SCAN+rVV10's structures: the perfect supercell at its one k-point, and the crystal's own cell on a k-mesh. Having only one k-point shifts that level, usually downwards through the exact exchange, and counting the step from it cancels that error. DD-RSH-CAM's share of exact exchange falls from 100% at short range to 8% at long range, which is the inverse of the crystal's electronic permittivity, and is half way between at 0.4 Å. In our tests DD-RSH-CAM gives Cu₂O its measured gap, but makes those of CuCl, CuBr and CuI 0.5 to 0.8 eV too wide.", "As the Fermi level rises through the gap, the defect's charge goes from +1 to −1. (+1/−1) lies 0.96 eV above the valence-band top and 0.83 eV below the conduction-band bottom. It takes more than one electron at once, but there the charge 0 lies 0.06 eV higher, so near that a negative U isn't shown.", "Counting from the valence-band top, the study from r²SCAN+rVV10's energies, in HSE06's gap of 1.6 eV, has (+1/−1) at 0.92 eV. That puts (+1/−1) 0.70 eV below HSE06's conduction-band bottom.", "At a charge of +1, it has 3 S at 2.42 to 2.55 Å, where Sb had 3 S at 2.44 to 2.58 Å. At a charge of −1, it has 4 S at 2.54 to 3.09 Å, where Sb had 5 S at 2.44 to 3.14 Å (of which 1 S is now 3.18 Å away), and one S atom has moved 0.7 Å away from the defect's site.", "The remaining notes are on the crystal's structure and ground state.", "Learned potentials relaxed some other structures of this formula and put them higher, and DFT didn't calculate them, so one may still be lower."]}, "run_times": {"this_property": ["Our DFT code, r²SCAN DFPT permittivity and Born charges with their ground state (16 atoms, 80 k-points, further k-points of its own for the field's response): 79 s on 16 vCPUs (AMD EPYC).", "Our DFT code, RPA@r²SCAN dielectric matrix at one q-point with its ground state (16 atoms, 4 k-points, 1,371 empty bands, 150 eV screening cutoff): 2.5 min on 16 vCPUs (Intel Xeon).", "Our DFT code, DD-RSH-CAM single point (16 atoms, 64 k-points): 3.9 min on 16 vCPUs (AMD EPYC).", "Our DFT code, DD-RSH-CAM's screened stand-in single point with band energies (16 atoms, 64 k-points, bands at 4 k-points): 4.3 min on 16 vCPUs (AMD EPYC).", "Our DFT code, r²SCAN single point, 2 runs (16 atoms): 13 s (30 k-points) and 25 s (120 k-points) on 4 vCPUs (Intel Xeon).", "Our DFT code, r²SCAN single point with band energies (16 atoms, 30 k-points, bands at 56 k-points): 8 s on 16 vCPUs (AMD EPYC).", "Our DFT code, r²SCAN single point with band energies, 5 runs (16 atoms): from 12 s (30 k-points, bands at 15 k-points) to 23 s (30 k-points, bands at 29 k-points) on 4 vCPUs, summing to 89 s.", "Our DFT code, HSE06 single point with band energies (16 atoms, 64 k-points, bands at 4 k-points): 4.4 min on 16 vCPUs (AMD EPYC).", "Our DFT code, r²SCAN DFPT Γ-point phonons, permittivity and Born charges with their ground state (16 atoms, 80 k-points, further k-points of its own for the field's response): 1.9 min on 16 vCPUs (AMD EPYC).", "pydefect, finite-size charge corrections, 14 runs: 2 to 4 s each on 4 vCPUs, summing to 38 s.", "Our DFT code, DD-RSH-CAM single point of the perfect supercell for the step to the valence-band top (64 atoms, 1 k-point): 59 s on 16 vCPUs (Intel Xeon).", "Our DFT code, DD-RSH-CAM single point with band edges for the step to the valence-band top (16 atoms, 56 k-points): 66 s on 16 vCPUs (Intel Xeon).", "Its runs, timed or not, include those on the perfect crystal, and the semilocal search for the defect's structures."]}}